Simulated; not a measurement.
{"formula": "YHfZr2P4", "space_group": "P2/m", "property": "plasma frequency and Fermi velocity", "method": {"name": "r²SCAN", "program": "The DFT code and BoltzTraP2 26.3.1", "known_error": "In our tests on 28 metals, its plasma frequencies missed the measured ones by 13% in the median and were mostly too high, most of all in the magnets Fe and FeSn, at 1.7 and 2.6 times the measured."}, "notes": ["The sums over the Fermi surface are at 300 K, without spin–orbit coupling. The plasma frequency is Drude's, unscreened. All electrons are taken to have one mean free path λ, which isn't calculated. Correlations that make electrons heavier are left out."], "caution": "Some of these results are doubtful; see the notes after them.", "values": {"plasma_frequency_eV": 5.01, "rms_fermi_velocity_1e5_m_per_s": 6.82, "resistivity_times_mean_free_path_1e-16_ohm_m2": 14.2, "lowest_plasma_frequency_eV": 4.85, "highest_plasma_frequency_eV": 5.12, "resistivity_times_mean_free_path_along_best_axis_1e-16_ohm_m2": 13.7, "resistivity_times_mean_free_path_along_worst_axis_1e-16_ohm_m2": 15.0}, "structure": {"cell": {"a": 6.565, "b": 3.783, "c": 6.567, "beta": 109.28}, "sites": [["Y", "1a", 0, 0, 0], ["Hf", "1e", 0.5, 0.5, 0], ["Zr", "1f", 0, 0.5, 0.5], ["Zr", "1g", 0.5, 0, 0.5], ["P", "2m", 0.2578, 0, 0.7488], ["P", "2n", 0.261, 0.5, 0.2575]], "relaxed_in": "r²SCAN", "starting_structure": "a calculated one from the Alexandria database"}, "ground_state": {"method": "r²SCAN", "program": "dft", "energy_above_hull_meV_per_atom": 56, "magnetic_order": "none"}, "notes_on_the_results": {"notes": ["The plasma frequency is 5.12 eV at 4° from a, 5.06 along b and 4.85 at 4° from the normal to the ab plane, with a root mean square of 5.01. On their own k-mesh, these sums have 0.40 states per eV and atom at the Fermi level.", "The resistivity times λ is 13.7 × 10⁻¹⁶ Ω m² at 5° from a, 14.0 along b and 15.0 at 5° from the normal to the ab plane, with a harmonic mean of 14.2.", "A check of the slopes at some points suggests that the interpolation makes the plasma frequency about 4% too low."]}, "run_times": {"this_property": ["r²SCAN single point with band energies, 22 runs (8 atoms, 288 k-points): from 7 s (bands at 134 k-points) to 28 s (bands at 1,879 k-points) on 16 vCPUs (AMD EPYC), summing to 6.7 min.", "BoltzTraP2, band interpolation and Boltzmann transport, 4 runs (8 atoms, 6 bands): from 8 s (134 irreducible k-points) to 41 s (2,610 irreducible k-points) on 4 vCPUs (AMD EPYC), summing to 70 s.", "BoltzTraP2, band interpolation and Boltzmann transport, 2 runs (8 atoms, 6 bands): 2.2 min (7,514 irreducible k-points) and 13 min (15,392 irreducible k-points) on 32 vCPUs (AMD EPYC).", "Together these used 10 vCPU-hours."]}}